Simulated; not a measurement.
{"formula": "BaBi2Al2O7", "space_group": "R32", "property": "band gap under pressure", "method": {"name": "r²SCAN, from cells of slightly less and more volume with the shape and atoms relaxed, at 0 K", "program": "dft", "known_error": "In our tests of r²SCAN on nine mostly stiff crystals without moments, the gap's dE/d ln V was on average 1.0 eV from the measured one and its dE/dP 7 meV per GPa, though a soft crystal's error per GPa can be many times that."}, "notes": ["The slopes leave out spin–orbit coupling, which can change them.", "The remaining notes are on the crystal's structure and ground state.", "With spin–orbit coupling a gap in r²SCAN is usually too narrow, so it needn't be nearer the real one than the gap without."], "values": {"gap_slope_with_pressure_meV_per_GPa": -48.4, "gap_slope_with_log_volume_eV": 2.73, "least_direct_gap_slope_with_log_volume_eV": 1.5, "hydrostatic_bulk_modulus_GPa": 56.5}, "structure": {"cell": {"a": 5.523, "c": 24.166}, "sites": [["Ba", "3a", 0, 0, 0], ["Bi", "6c", 0, 0, 0.2168], ["Al", "6c", 0, 0, 0.4281], ["O", "3b", 0, 0, 0.5], ["O", "18f", 0.0088, 0.3967, 0.0703]], "relaxed_in": "r²SCAN", "starting_structure": "a calculated one from the Open Quantum Materials Database"}, "ground_state": {"method": "r²SCAN", "program": "dft", "energy_above_hull_meV_per_atom": 45, "band_gap_eV": 3.86, "band_gap_with_spin_orbit_eV": 3.74, "magnetic_order": "none"}, "notes_on_the_results": {"notes": ["With 2% less and more volume (steps of 0.02 in ln V), and the shape and atoms relaxed, the pressure changes by +1.17 and −1.09 GPa, which is a bulk modulus of 56.5 GPa. Each 1% of volume changes a by 0.26% and c by 0.48%.", "The r²SCAN gap changes by −57 meV when squeezed and by +52 meV when stretched, so dE/d ln V is 2.73 eV and dE/dP is −48.4 meV per GPa.", "The least direct gap changes by −32 meV when squeezed and by +28 meV when stretched, so its dE/d ln V is 1.50 eV and its dE/dP is −26.5 meV per GPa.", "The remaining notes are on the crystal's structure and ground state.", "Without spin–orbit coupling, a wide gap in r²SCAN of an oxide of Bi is typically within about 10% of the measured edge of absorption."]}, "run_times": {"this_property": ["r²SCAN relaxation in a fixed cell, 5 runs (12 atoms, 196 k-points): from 8 s (2 steps) to 18 s (5 steps) on 16 vCPUs (AMD EPYC), summing to 62 s.", "r²SCAN single point with band energies, 3 runs (12 atoms, 49 k-points, bands at 29 k-points): 13 s each on 4 vCPUs (AMD EPYC), summing to 39 s.", "Together these used 19 vCPU-minutes."]}}